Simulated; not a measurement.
{"material": "amorphous Hf₅₄Si₂₄Ti₁₁Zr₁₁ oxide", "nominal_atomic_percent": {"Hf": 18.0, "O": 66.67, "Si": 8.0, "Ti": 3.67, "Zr": 3.67}, "how_its_cells_were_made": "The learned potential PET-MAD-S 1.6 cooled 6 melts of about 100 atoms (starting temperature 4200 to 4500 K) at 92 to 98 K/ps, with its pressure corrected to DFT's, to 45% of their starting temperature, and then to 300 K in a few ps. VASP, in r²SCAN+rVV10 without spin, then relaxed each glass's atoms and volume at 0 K. Springs kept the hot anions from pairing. So fast a quench leaves more disorder than a real glass has, and the composition may really crystallise or unmix.", "cells": 6, "density": {"method": "The volume that VASP's r²SCAN+rVV10 gave after the learned potential's quench.", "known_error": "It was 4% from the measured density (root mean square) in 45 oxide glasses and dense films.", "g_per_cm3": 6.77}, "thermal_conductivity": {"method": "Calculated by the harmonic theory of Allen and Feldman, in r²SCAN+rVV10 without spin, by our plane-wave PAW DFT code. That relaxed each cell's atoms again at its volume, to 0.003 eV/Å, and found its force constants by perturbation theory, at 500 eV and Γ. They were interpolated to 4×4×4 wavevectors, with the long-ranged forces of the Born charges. A mode's diffusivity sums its couplings to the others by the heat flux, and we gave that sum's delta function a Gaussian's standard deviation of 1.2 to 1.3 meV, which is four spacings of the lower half of the modes. The modes have Bose–Einstein statistics, and the structure is frozen at every temperature. Anharmonicity, the long free paths of sound waves, any electrons' heat and a film's interfaces are left out.", "known_error": "It usually reads low, and it failed its check on films. For about 55 bulk oxide glasses at room temperature, it gave a median 0.8 of the measured value, and 0.65 to 1.1 for eight in ten. About a quarter of those were measured as diffusivities, which we multiplied by our own heat capacities. For 19 oxide and nitride films the median was 0.8 too, but that range was 0.5 to 1.6, and it predicted the changes between one laboratory's films no better than assuming none. In–Zn and In–Ga–Zn oxides read 0.45 to 0.75, and no oxide of Hf or Zr could be checked. Other temperatures are nearly unchecked, and the cold values can be much lower still, as Si₃N₄'s was at 100 K.", "numerical_tests": "In tests on three to fourteen oxide cells each, other k-points, a higher cutoff or HSE06 moved the value at 300 K by under 2%. Twice the atoms moved Al₂O₃'s by 2%, and SiO₂'s by −1 ± 8%. VASP's force constants, with our own sum, agreed within 3% in two cells.", "cautions": ["Some of these results are doubtful; see the notes after them."], "at_300_k_w_per_m_k": 0.757, "its_standard_error_over_the_cells": 0.01, "by_cell_at_300_k_w_per_m_k": {"1": 0.771, "2": 0.715, "3": 0.75, "4": 0.767, "5": 0.804, "6": 0.734}, "thermal_diffusivity_at_300_k_mm2_per_s": 0.316, "by_temperature_w_per_m_k": {"100 K": 0.362, "150 K": 0.507, "200 K": 0.616, "250 K": 0.697, "300 K": 0.757, "400 K": 0.834, "500 K": 0.878, "600 K": 0.905}, "notes_on_the_results": {"cautions": ["In cell 1, some interpolated modes away from Γ are imaginary, and are left out."]}}, "minimum_thermal_conductivity": {"method": "Cahill and Pohl's formula, for comparison, with the speeds of sound from Voigt's averages of VASP's r²SCAN+rVV10 elastic constants. For those a learned potential proposed how the ions follow a strain.", "known_error": "For about 75 oxides and nitrides, the value at 300 K was a median 1.0 times the measured one, and 0.7 to 1.6 for eight in ten. Such cells' Young's moduli average about a fifth under the measured ones, so the speeds are probably a tenth low.", "longitudinal_and_transverse_speeds_km_per_s": [5.08, 2.64], "at_300_k_w_per_m_k": 0.96, "at_high_temperature_w_per_m_k": 1.1}, "thermodynamics": {"method": "Our harmonic sums over the same r²SCAN+rVV10 modes of our DFT code, at constant volume.", "known_error": "They weren't checked against measurements. They leave out anharmonicity, expansion, the glass transition and the configurational entropy.", "heat_capacity_j_per_g_k": {"100 K": 0.14, "150 K": 0.214, "200 K": 0.273, "250 K": 0.319, "300 K": 0.354, "400 K": 0.401, "500 K": 0.429, "600 K": 0.447}, "vibrational_entropy_at_300_k_j_per_k_and_mole_of_atoms": 18.1, "zero_point_energy_mev_per_atom": 77.5}, "vibrations": {"method": "Our sums over the same harmonic r²SCAN+rVV10 modes and Allen–Feldman diffusivities of our DFT code, with the cells pooled. A participation ratio is 1 where all atoms share a mode's energy equally.", "known_error": "They weren't checked against measurements. In four cells of various glasses, VASP's wavenumbers agreed within about 5 cm⁻¹ (root mean square). So small a cell describes the lowest band poorly, and overstates a localised mode's participation ratio.", "columns": ["per cent of the modes", "their mean diffusivity in mm²/s", "per cent of the conductivity at 300 K", "their mean participation ratio at Γ", "per cent of the infrared intensity at Γ, by the Born charges of every cell"], "by_wavenumber_per_cm": {"0 to 100": [7.9, 0.557, 19.4, 0.2, 0.8], "100 to 200": [16.9, 0.354, 25.4, 0.3, 3.7], "200 to 300": [14.9, 0.272, 16.0, 0.37, 11.2], "300 to 400": [13.5, 0.278, 13.3, 0.37, 17.0], "400 to 500": [13.1, 0.27, 10.9, 0.34, 18.0], "500 to 600": [11.3, 0.268, 7.8, 0.31, 14.5], "600 to 700": [6.9, 0.277, 4.1, 0.27, 7.4], "700 to 800": [5.0, 0.211, 1.8, 0.16, 6.2], "800 to 900": [3.8, 0.131, 0.7, 0.09, 6.1], "900 to 1000": [3.6, 0.122, 0.4, 0.08, 7.2], "1000 to 1100": [2.4, 0.151, 0.3, 0.06, 6.0], "1100 to 1200": [0.6, 0.07, 0.0, 0.03, 1.8]}}, "dielectric_response": {"method": "Perturbation theory in r²SCAN+rVV10 by our DFT code, on a shifted 2×2×2 mesh, with the ions' part from the harmonic modes at Γ. One soft mode can dominate that part in a cell, so these are medians over every cell.", "known_error": "These weren't themselves checked against measurements. In 356 oxide cells both constants were a median 2% above those of a method in VASP, whose static constant erred by about 25% against measured oxides. That one was 1.6 to 1.8 times too high for five of nine films with much La or Zr, and only 0.4 to 0.6 of the four highest measured constants, those of Nb₂O₅, SrTa₂O₆, LaLuO₃ and a bismuth borate.", "electronic_dielectric_constant": 4.0, "static_dielectric_constant": 15.8, "mean_born_charges_e": {"Hf": 4.89, "O": -2.28, "Si": 3.71, "Ti": 4.56, "Zr": 4.99}}, "run_times": ["r²SCAN+rVV10 relaxation, perturbation theory with a field and Allen–Feldman sums in our DFT code, 6 runs (99 to 102 atoms): 635 to 816 s each on 16 vCPUs (AMD EPYC)."]}